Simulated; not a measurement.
{"property": "adsorption energy", "adsorbate": "HfBr4", "adsorbate_name": "hafnium tetrabromide", "adsorbate_formula": "Br4Hf", "surface": "amorphous SiO₂ with 4.1 OH per nm²", "series": ["Adsorption of compounds of Hf on amorphous SiO₂ with 4.1 OH per nm², changing the ligands", "Adsorption of HfBr4 on hydroxylated amorphous oxides, changing the oxide", "Adsorption of HfBr4 on the metals, nitrides and oxides that meet in selective deposition, changing the surface", "Adsorption of HfBr4 on amorphous SiO₂, changing how the surface is ended"], "definition": "The energy of the slab with one adsorbate, less those of the relaxed clean slab and the free adsorbate, so that a negative one means binding. It has no zero-point, thermal or spin–orbit term.", "method": "Plane-wave PAW DFT, with a dipole correction and Gaussian smearing of 0.01 eV, extrapolated to none. r²SCAN+rVV10 relaxed the slabs at a cutoff of 570 eV with the Γ point. rev-vdW-DF2, RPBE-D3, HSE06-D3 and ωB97M-V are self-consistent single points on those structures, at 510 eV (570 for ωB97M-V). D3 is the dftd3 library's, with zero damping for RPBE and Becke–Johnson damping for HSE06. The free adsorbate is in a box, at Γ. The DFT code's cutoffs are the middle of a smooth edge, and its single points have its search for lower electronic states. The slab's runs have no spin, and that with the adsorbate was tested for a magnetic state.", "slab": "The slab was cut from a glass that the learned potential PET-MAD-S 1.6 quenched from the melt, and that r²SCAN+rVV10 relaxed to zero stress. Its lower part is held, and the cut bonds there are capped with H or OH. That potential chose which silanols to condense, and annealed the top, and r²SCAN+rVV10 then chose among several forms. Its cell has 60 O, 29 Si and 12 H, and one adsorbate on one side, which is 0.69 per nm².", "search": "The learned potential PET-MAD with D3 and another learned potential proposed poses from 208 starts and 48 further moves. DFT took a few steps in 10 trials, and went on to relax 3. The search was for the whole molecule, and didn't look for its reactions, whose products may lie much lower. Starts were put in contact, so a barrier may lie between the gas and a structure here.", "known_errors": "Against 14 measured energies of small molecules on hydroxylated silica, r²SCAN+rVV10 failed our check. It missed them by 0.51 eV on average (95% of their mean), mostly binding too strongly, and changes between like cases by 0.30 eV (326%). The other methods' errors in the energies were 83% in rev-vdW-DF2, 78% in RPBE-D3, 101% in HSE06-D3 and 93% in ωB97M-V. All but one of those cases set a powder against the best site of a small patch of glass, which has deep hollows and strained Si. They leave out additions across a Si–O bond, by a rule made after the first results. On quartz, the one crystal, r²SCAN+rVV10's error was 5%. None of those adsorbates had Br or Hf. In 76 adsorptions of molecules on silicon and, less often, its oxide and nitride, mostly weak ones, the mean differences from our values corrected to CCSD(T) were 8% (0.05 eV) for r²SCAN+rVV10, 10% for rev-vdW-DF2, 12% for ωB97M-V, 15% for RPBE-D3 and 17% for HSE06-D3. In 70 random cases, two searches that were at least as thorough as this one differed by over 0.05 eV in five (by up to 1.2 eV, or about 50%), and in a sixth only one of them found a minimum with the molecule whole. So a lower structure is missed in a few per cent or more. In 25 cases, 1.3 to 2 times the area moved the energy by 0.02 eV on average (1%), and 0.19 at most. In 27 cases on nine crystalline faces, a slab half as thick again moved it by 0.01 eV on average (1%) and 0.08 at most, but on rutile TiO₂(110) the thickness moved it by up to 0.3 eV (12%). ", "notes": ["This is one patch of 1.5 nm² of one glass, whose sites differ from each other and from other patches'. It has strained small rings, and hollows about 5 Å deep.", "The energies here count from a higher, metastable form."], "doubts": ["Some of these results are doubtful; see the notes after them."], "adsorption_energy_eV": {"r²SCAN+rVV10": -1.27, "rev-vdW-DF2": -0.95, "RPBE-D3": -0.88, "HSE06-D3": -1.4, "ωB97M-V": -1.42}, "agreement": "The 5 functionals agree on the sign. They span 0.54 eV, or 43% of r²SCAN+rVV10's value.", "log10_of_the_desorption_rate_per_s": {"about": "Only an estimate, which takes the binding energy for the barrier. Its prefactor of 1e16 per second is assumed, and could be off by two or three powers of ten. Each 0.1 eV of error in the energy is about another, and r²SCAN+rVV10 mostly binds too strongly, so the true rate is probably higher, and may lie outside the range. A reaction may come first.", "150 °C": {"r²SCAN+rVV10": 1, "range_over_the_functionals": [-1, 6]}, "300 °C": {"r²SCAN+rVV10": 5, "range_over_the_functionals": [4, 8]}}, "in_r²SCAN+rVV10": {"geometry": {"about": "A bond here is a distance within 0.4 Å of the sum of two covalent radii, or 0.3 Å with H.", "binding": "Its Hf is bonded to 2 O of the surface. It accepts 2 hydrogen bonds.", "bonds_to_the_surface": {"adsorbate Hf (which had bonds to 4 Br) to surface O (which had bonds to 1 H and 1 Si)": {"ang": [2.32, 2.33], "bond_index_ICOBI": [0.29, 0.28]}}, "hydrogen_bonds_ang": [{"surface O–H···Br": 2.45}, {"surface O–H···Br": 2.69}], "height_of_its_lowest_Br_over_the_outermost_O_ang": 0.01, "its_most_changed_bonds_free_and_adsorbed_ang": {"Br–Hf": [[2.446, 2.604], [2.446, 2.568], [2.446, 2.479], [2.446, 2.466]]}, "largest_move_in_the_slab_but_for_H_ang": {"O": 1.06}, "shortest_distance_to_its_periodic_images_ang": 7.9}, "parts_of_the_energy_eV": {"straining_the_slab": 0.62, "straining_the_adsorbate": 1.12, "joining_the_two_in_those_shapes": -3.01}, "rVV10's_term_within_the_whole_eV": -0.51, "bader_charges_e": {"net_on_the_adsorbate's_atoms": -0.01, "at_its_closest_bonds_before_and_after": {"adsorbate Hf (which had bonds to 4 Br)": [2.22, 2.39], "surface O (which had bonds to 1 H and 1 Si)": [-1.48, -1.47]}}, "dipole_of_the_free_adsorbate_debye": 0.0, "shift_of_the_vacuum_level_on_adsorption_eV": 0.6, "vibrations": {"about": "Harmonic and unscaled. The slab is fixed but for atoms bonded to the adsorbate (unless 6.5 or more times as heavy as their partner), so some modes are partly the slab's. The zero-point change is with all of it fixed. The adsorbed list has only modes with over 12% of their kinetic energy on the adsorbate, so it may lack the Hf–O stretching against the surface, in which mostly the slab's lighter atom moves. Modes against the surface are rough, and those under 100 cm⁻¹ aren't listed.", "free_per_cm": [277, 275, 275, 234], "adsorbed_per_cm": [254, 244, 214, 185, 112, 101], "change_of_zero_point_energy_on_adsorption_eV": 0.02}, "other_relaxed_structures": [{"binding": "Its Hf is bonded to 2 O of the surface. It accepts 1 hydrogen bond.", "closest_bonds": ["adsorbate Hf (which had bonds to 4 Br) to surface O (which had bonds to 1 H and 1 Si), 2.28 Å", "adsorbate Hf (which had bonds to 4 Br) to surface O (which had bonds to 1 H and 1 Si), 2.31 Å"], "energy_from_the_same_zero_eV": -1.25}, {"binding": "No atom of it is within bonding distance of the surface. It accepts 1 hydrogen bond.", "energy_from_the_same_zero_eV": -0.71}], "structure": {"about": "In Å, from the slab's nearest atom, with z along the outward normal.", "cell_ang": [[12.048, 0.0, 0.0], [-0.184, 12.041, 0.0], [0.0, 0.0, 32.0]], "adsorbate": ["Hf -0.69 1.08 1.93", "Br -1.83 2.77 3.32", "Br 1.67 2.09 1.91", "Br 0.00 -0.70 3.51", "Br -2.84 -0.17 1.18"], "nearest_atoms_of_the_slab": ["O 0.00 0.00 0.00", "O -0.88 2.50 0.09", "H -1.36 -2.11 1.00", "H 0.01 2.89 0.01", "H 2.95 4.43 1.57", "H -0.63 0.33 -0.67", "O -3.43 2.86 0.00", "O -0.54 -2.54 0.68", "O 2.47 3.26 -1.12", "O 3.10 5.01 0.82", "O -5.67 1.48 -0.08", "Si 2.20 4.75 -0.49", "Si 0.40 -1.60 -0.25", "O 0.60 4.88 -0.22", "O -3.86 1.30 -2.05", "Si -4.58 2.28 -0.98", "Si -2.07 3.49 -0.54", "O 4.17 -0.28 0.39", "O -1.46 0.00 -2.44"]}}, "orbital_levels_from_the_vacuum_eV": {"about": "A thin slab's edges differ from a thick crystal's, and may be those of either face. An empty level within 1.2 eV of the vacuum is left out.", "r²SCAN+rVV10": {"clean_slab_over_the_whole_zone": {"highest_filled": -8.15, "lowest_empty": -1.94}, "free_adsorbate": {"highest_filled": -7.93, "lowest_empty": -2.91}, "with_the_adsorbate_on_the_mesh": {"highest_filled": -7.45, "lowest_empty": -3.16, "shares_of_those_on_the_adsorbate": [0.94, 0.91]}}, "HSE06": {"clean_slab_over_the_whole_zone": {"highest_filled": -9.09, "lowest_empty": -1.75}, "free_adsorbate": {"highest_filled": -8.45, "lowest_empty": -2.64}, "with_the_adsorbate_on_the_mesh": {"highest_filled": -7.96, "lowest_empty": -2.84, "shares_of_those_on_the_adsorbate": [0.94, 0.9]}}}, "notes_on_the_results": {"doubts": ["An atom of the slab more than 5 Å from the adsorbate moved by 1.1 Å, so the value may depend on the size of the cell."]}, "runs_below": "They are those on the slab with its adsorbate, and any that ran out of memory. The references' had like inputs, and are left out with their warnings. The first steps were stopped after six on purpose, which the DFT code can call a failure.", "run_times": ["relaxations with a learned potential, and not DFT (106 atoms): 32 s on one shared H100.", "search for poses with the learned potential PET-MAD-S 1.6.0 and D3 (106 atoms): 1,069 s on 16 vCPUs (Intel Xeon).", "r²SCAN+rVV10 first steps from several poses in the DFT code, 3 runs (106 atoms): 135 to 259 s each on 8 vCPUs (AMD EPYC).", "r²SCAN+rVV10 relaxation, 3 runs (106 atoms): 30 to 63 s each on 8 vCPUs (AMD EPYC).", "r²SCAN+rVV10 forces at displaced structures, for vibrations, in the DFT code (106 atoms): 981 s on 8 vCPUs (AMD EPYC).", "r²SCAN+rVV10 single point, 3 runs (106 atoms): 155 to 179 s each on 8 vCPUs (AMD EPYC).", "rev-vdW-DF2 and RPBE single points (106 atoms): 31 s on 8 vCPUs (AMD EPYC).", "HSE06 single point (106 atoms): 14 s on one H200.", "ωB97M-V single point (106 atoms): 37 s on one H200."]}